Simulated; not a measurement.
{"formula": "PdPS", "space_group": "Pbcn", "property": "electric field gradients and quadrupole couplings", "method": {"name": "r²SCAN+rVV10", "program": "dft", "known_error": "In our tests on 74 crystals, 83 quadrupole couplings of various elements lay typically 10% from the measured ones, and within 25% four times in five, though small ones can be far off."}, "notes": ["The gradients are for atoms at rest. Vzz is the tensor's principal value of largest size. A coupling is the size of eQVzz/h, for the isotope's tabulated quadrupole moment Q (Stone, IAEA, INDC(NDS)-0833, 2021)."], "caution": "Some of these results are doubtful; see the notes after them.", "values": {"sites": {"Pd": {"Vzz_1e21_V_per_m2": null}, "P": {"Vzz_1e21_V_per_m2": 7.14, "asymmetry": 0.97}, "S": {"Vzz_1e21_V_per_m2": 13.3, "asymmetry": 0.71, "Vzz_axis": "towards a neighbouring P", "isotope": "33S", "quadrupole_coupling_size_MHz": 22.4, "highest_NQR_line_MHz": 12.1}}}, "structure": {"cell": {"a": 13.397, "b": 5.686, "c": 5.705}, "sites": [["Pd", "8d", 0.1128, 0.2468, 0.1588], ["P", "8d", 0.0815, 0.1305, 0.7811], ["S", "8d", 0.1525, 0.364, 0.5455]], "relaxed_in": "r²SCAN+rVV10", "starting_structure": "a calculated one from the Materials Project"}, "ground_state": {"method": "r²SCAN+rVV10", "program": "dft", "energy_above_hull_meV_per_atom": 0, "magnetic_order": "none"}, "notes_on_the_results": {"notes": ["In 10²¹ V/m², Vzz comes out as −3.08 (asymmetry 0.63) at Pd. That isn't given as a value, since it's what is left of large parts that cancel, on which our codes have disagreed.", "By Löwdin's projections, S's p orbital along the axis of Vzz holds 1.21 electrons, and the two across it 1.64 each on average. These counts move charge from anions to cations, so they compare only between sites with like neighbours, and to about 0.03 electron. In our tests such counts followed large changes of a gradient, but not always those of about 10%.", "Where the asymmetry is near 1, Vzz's sign and axis say little.", "The remaining notes are on the crystal's structure and ground state.", "Learned potentials relaxed some other structures of this formula and put them higher, and DFT didn't calculate them, so one may still be lower.", "At its size, the gap in r²SCAN+rVV10 is typically 20 to 40% too narrow, by our tests, and can be under half the real one."]}, "run_times": {"this_property": ["r²SCAN+rVV10 single point with electric field gradients (24 atoms, 100 k-points): 10 s on 16 vCPUs (AMD EPYC).", "r²SCAN+rVV10 single point (24 atoms, 100 k-points): 16 s on 16 vCPUs (AMD EPYC).", "Together these used 6.9 vCPU-minutes."]}}